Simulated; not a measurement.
{"formula": "HgCr2O7", "space_group": "P3_2", "property": "spontaneous polarisation and its reversal", "method": {"name": "r²SCAN+rVV10, by the Berry phase along a path from a relaxed non-polar structure, at 0 K", "program": "The DFT code, with our own scripts for that structure, the path, the branch and the barrier", "known_error": "In our tests on 22 ferroelectric phases, the polarisation at 0 K was typically 28% from the one measured at finite temperature and usually too high, by half or more in all five with barriers under 5 meV per atom. At worst it was 6.6 times the measured one in SrBi₂Ta₂O₉ and 3.5 times in Sn₂P₂S₆, or 1.9 and 2.3 times other published values, which we took up only after seeing those misses. No measurement tests the barrier or the field."}, "notes": ["The polarisation is the change from the reference, a non-polar structure halfway to the reversed crystal, on the one branch that the Berry phase follows over 7 points of a path from there to the crystal, which are interpolated and not relaxed. It is the charge that this route carries, and one that moves other atoms, or turns whole molecules, can give another size or the opposite sign.", "The reference was relaxed with its symmetry held, and is given with its own axes, origin and order of sites.", "The reference is the top of the path. Another route could be easier.", "References were sought only in the crystal's primitive cell. An antipolar order that needs a larger cell wasn't tried, and could lie far lower, even below the crystal.", "The tests that give the known error had no compound of Hg.", "The values leave out spin–orbit coupling.", "The remaining notes are on the crystal's structure and ground state.", "The gap in r²SCAN+rVV10 is typically 20 to 30% too narrow, by our tests."], "values": {"spontaneous_polarisation_μC_per_cm2": 1.0, "switching_barrier_upper_bound_meV_per_atom": 5.3, "polar_well_depth_upper_bound_meV_per_atom": 5.3, "ideal_switching_field_upper_bound_MV_per_cm": null, "its_components_along_the_axes_μC_per_cm2": {"c": -1.0}, "quanta_between_branches_μC_per_cm2": {"c": 37.0}, "shifts_along_the_polarisation_Å": {"Hg": 0.03, "Cr1": 0.04, "Cr2": -0.02, "O1": 0.03, "O2": 0.01, "O3": 0.06, "O4": -0.07, "O5": -0.12, "O6": 0.14, "O7": -0.04}, "reference_band_gap_eV": 1.99, "reference_energy_above_the_crystal_meV_per_atom": 5.3, "reference_structure": {"space_group": "P3_221", "cell": {"a": 7.168, "c": 9.386}, "sites": [["Hg", "3a", 0.2165, 0, "2/3"], ["Cr", "6c", 0.093, 0.4255, 0.0002], ["O", "3b", 0.3093, 0, "1/6"], ["O", "6c", 0.0023, 0.58, 0.0387], ["O", "6c", 0.0088, 0.2191, 0.1163], ["O", "6c", 0.2163, 0.6526, 0.332]]}}, "structure": {"cell": {"a": 7.074, "c": 9.483}, "sites": [["Hg", "3a", 0.0299, 0.2453, 0], ["Cr", "3a", 0.0782, 0.4314, 0.6664], ["Cr", "3a", 0.4032, 0.0892, 0.6721], ["O", "3a", 0.0314, 0.3116, 0.4996], ["O", "3a", 0.0315, 0.2363, 0.7856], ["O", "3a", 0.034, 0.244, 0.2145], ["O", "3a", 0.2988, 0.6758, 0.009], ["O", "3a", 0.4541, 0.3885, 0.9777], ["O", "3a", 0.4655, 0.3935, 0.3605], ["O", "3a", 0.4809, 0.341, 0.676]], "relaxed_in": "r²SCAN+rVV10", "starting_structure": "a calculated one from the Materials Project"}, "ground_state": {"method": "r²SCAN+rVV10", "program": "dft", "energy_above_hull_meV_per_atom": 13, "magnetic_order": "none"}, "notes_on_the_results": {"notes": ["The shifts of the crystal's sites run from the reference to the crystal, and are measured from the mean of the O atoms. The largest shift in any direction is 0.57 Å, of O.", "No switching field is given, since the polarisation is under 1 μC/cm².", "The path has a gap at every point that was calculated.", "Another reference, in space group P-1, lies 61.7 meV per atom above the crystal. Its unrelaxed path's barrier is 314 meV per atom. It gives the same polarisation."]}, "run_times": {"this_property": ["r²SCAN+rVV10 relaxation, 4 runs (30 atoms): from 15 s (24 k-points, 2 steps) to 48 s (32 k-points, 23 steps) on 16 vCPUs, summing to 2.1 min.", "r²SCAN+rVV10 single point (30 atoms, 100 k-points): 39 s on 16 vCPUs (Intel Xeon).", "r²SCAN+rVV10 single point with band energies, 5 runs (30 atoms): from 9 s (24 k-points, bands at 31 k-points) to 34 s (24 k-points, bands at 108 k-points) on 16 vCPUs, summing to 94 s.", "r²SCAN+rVV10 single point with Berry-phase polarisation (30 atoms, 48 k-points): 38 s on 4 vCPUs (Intel Xeon).", "r²SCAN+rVV10 single point with Berry-phase polarisation, 18 runs (30 atoms): from 11 s (48 k-points) to 57 s (75 k-points) on 16 vCPUs, summing to 9.0 min.", "Together these used 3.6 vCPU-hours."]}}